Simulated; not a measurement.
{"formula": "LiDySn", "space_group": "P6_3mc", "property": "surface energy and work function", "of": {"face": "(1 0 -1 1)", "terminations": ["half a plane of Li, with 2 Sn at 0.33 Å and LiDy4 at 0.64 Å beneath it as cut", "half a plane of Li, with Sn at 1.48 Å beneath it as cut"]}, "method": {"name": "r²SCAN on a slab", "program": "our DFT code", "known_error": "In our r²SCAN tests, work functions were 0.2 eV too low on average and up to 0.7 (37 faces of 16 crystals), and five elements' mean surface energies within 21% of measurement; compounds' are untested."}, "notes": ["The surface stress is rough: in our test on one face of a metal, it went from 0.8 to 1.9 N/m with the mesh and the thickness.", "The cut leaves half of one plane on each side, and a face that ends in a whole plane can have very different values.", "The cut breaks 12.8 Li–Dy (3.10 to 3.44 Å), 11.8 Dy–Sn (3.17 to 3.34 Å), 5.9 Li–Sn (2.70 to 3.23 Å) and 3.9 Dy–Dy (3.67 to 3.69 Å) bonds per nm², for the two new faces together.", "The slab's two sides differ, so its energy and stress are their means, and any pair of numbers is in the order of the terminations.", "The slab is bare and stoichiometric. A learned potential (PET-OMat) chose its cut and starting positions, from which r²SCAN relaxed it, with its middle held. A reconstruction may have been missed, and no other thickness was tried.", "The values leave out spin–orbit coupling.", "The remaining notes are on the crystal's structure and ground state.", "Dy is calculated as trivalent, with its 4f electrons held in the core, so their moment and levels are left out. Its PAW file is pslibrary's, regenerated with an added f projector that was set by agreement with VASP.", "The ground state's values with spin–orbit coupling are our DFT code's without it, plus the changes that VASP finds in r²SCAN, since our DFT code can't add it with our PAW files that hold 4f electrons in the core."], "caution": "The crystal's structure or ground state is in some doubt; see the notes after the results.", "structure": {"cell": {"a": 9.315, "c": 7.349}, "sites": [["Li", "2b", "1/3", "2/3", 0], ["Li", "6c", 0.1668, 0.8332, 0.3818], ["Dy", "2a", 0, 0, 0.1729], ["Dy", "6c", 0.4883, 0.5117, 0.679], ["Sn", "2b", "1/3", "2/3", 0.4135], ["Sn", "6c", 0.1667, 0.8333, 0.9429]], "relaxed_in": "r²SCAN", "starting_structure": "a calculated one from the Materials Project", "slab": {"atoms": 96, "thickness_A": 10.9, "surface_cell": {"a": 11.87, "b": 17.73, "gamma": 75.1}}}, "values": {"mean_surface_energy_J_per_m2": 1.12, "work_function_eV": [3.6, 3.41], "mean_tensile_surface_stress_averaged_over_directions_N_per_m": 0.4, "outer_atoms_move_out_from_slab_middle_A": [{"Li": 0.05}, {"Li": -0.17}]}, "ground_state": {"method": "r²SCAN", "program": "our DFT code", "energy_above_hull_meV_per_atom": 0, "magnetic_order_without_4f_moments": "none"}, "notes_on_the_results": {"notes": ["Another cut of this face gives 1.12 J/m², as the mean of its two sides.", "The remaining notes are on the crystal's structure and ground state.", "The ground state's bands, in r²SCAN, touch or overlap only slightly, and that functional can close a real gap."]}, "run_times": {"this_property": ["The learned potential PET-OMat, first guess at the structure, which DFT may not use (24 atoms): 9 s on 4 vCPUs (Intel Xeon).", "The learned potential PET-OMat, screening and relaxations of candidate slabs, 4 runs: from 85 s (at most 112 atoms, 1 face) to 5.5 min (at most 112 atoms, 10 faces) on 16 vCPUs (AMD EPYC), summing to 12 min.", "Our DFT code, r²SCAN relaxation in a fixed cell, 7 runs (cell with vacuum): from 55 s (48 atoms, 16 k-points, 6 steps) to 5.5 min (96 atoms, 12 k-points, 7 steps) on 16 vCPUs (AMD EPYC), summing to 13 min.", "Our DFT code, r²SCAN single point, 11 runs: from 23 s (24 atoms, 324 k-points) to 8.5 min (96 atoms, 20 k-points, cell with vacuum) on 16 vCPUs, summing to 22 min.", "Together these used 12 vCPU-hours.", "These runs were for 7 cuts of its faces together."]}}